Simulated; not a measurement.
{"formula": "Sr2GdOsO6", "space_group": "C2/m", "property": "band gap", "method": {"name": "HSE06, without phonons or spin–orbit coupling", "program": "dft", "known_error": "In our one test on a magnet of a 4d or 5d metal HSE06's gap was about 2 eV wider than the measured one, and in 44 magnetic insulators of 3d metals it missed by 0.7 eV on average."}, "notes": ["Whether the gap is direct is judged in the zone of the magnetic cell, which is twice as large as the crystal's primitive cell and folds its bands.", "Spin–orbit coupling, which is left out, may change this gap.", "The remaining notes are on the crystal's structure and ground state.", "The magnetic orders were compared without spin–orbit coupling, which is strong on Os, and can change which is lowest.", "r²SCAN can choose the wrong magnetic order, or give one to a crystal that really has none."], "values": {"band_gap_eV": 2.16, "gap_type": "indirect", "least_direct_gap_eV": 2.35, "band_gap_with_spin_orbit_eV": null}, "structure": {"cell": {"a": 10.016, "b": 5.822, "c": 5.892, "beta": 124.8}, "sites": [["Sr", "4i", 0.2461, 0, 0.7332], ["Gd", "2a", 0, 0, 0], ["Os", "2d", 0, 0.5, 0.5], ["O", "4i", 0.2699, 0, 0.1837], ["O", "8j", 0.0484, 0.264, 0.3183]], "relaxed_in": "r²SCAN", "starting_structure": "a calculated one, made by putting other elements into a structure from the Materials Project or the Crystallography Open Database and relaxing it with the learned potential PET-OMat"}, "ground_state": {"method": "r²SCAN", "program": "dft", "energy_above_hull_meV_per_atom": 6, "band_gap_eV": 0.95, "band_gap_with_spin_orbit_eV": 0.85, "magnetic_order": "antiferromagnetic"}, "notes_on_the_results": {"notes": ["HSE06 with spin–orbit coupling isn't set up here for magnets. The change that the coupling makes in r²SCAN would leave a gap of 2.06 eV, but what it does to this partly filled shell there needn't hold in HSE06.", "The remaining notes are on the crystal's structure and ground state.", "The crystal lies 6 meV per atom above another structure of this formula, one built by analogy with a form of Sr₂YOsO₆, in space group P2_1/c."]}, "run_times": {"this_property": ["HSE06 single point with band energies (20 atoms, 24 k-points, bands at 6 k-points, spin-polarised): 47 s on 16 vCPUs (AMD EPYC)."]}}